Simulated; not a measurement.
{"formula": "MgZrSb2", "space_group": "P-3m1", "property": "relaxed structure and formation energy", "method": {"name": "r²SCAN+rVV10", "program": "dft"}, "notes": ["A learned potential took the relaxation's first steps, and DFT finished it. No distortion of lower symmetry was looked for, except any that an order of spins or orbitals brings, so the crystal may be unstable against one.", "The values with spin–orbit coupling rest on a further run, with no atom moved. All the others leave it out.", "The hull is built from a list of measured and predicted phases of these elements, in the same method. Most of those were relaxed by a learned potential and then loosely by DFT, which in a few left the potential's cell as it was.", "In our tests the cohesive energies of 22 transition metals missed by 0.4 eV per atom on average, and a compound carries its elements' errors in proportion.", "The states at the Fermi level are averaged over about 0.1 eV.", "Our list of phases has no other structure of this formula, so none was compared."], "values": {"formation_energy_eV_per_atom": -0.637, "energy_above_hull_meV_per_atom": 12, "cohesive_energy_eV_per_atom": 3.98, "band_gap_eV": 0.0, "states_at_fermi_level_per_eV_per_atom": 0.32, "unenhanced_sommerfeld_coefficient_mJ_per_K2_per_mol_of_atoms": 0.75, "density_g_per_cm3": 5.89, "volume_Å3_per_atom": 25.32, "magnetic_order": "none", "formation_energy_with_spin_orbit_eV_per_atom": -0.641, "band_gap_with_spin_orbit_eV": 0.0, "states_at_fermi_level_with_spin_orbit_per_eV_per_atom": 0.32, "dimensions_of_bonding": 3, "is_polar": false, "nearest_neighbours_Å": {"Mg–Sb": 2.94, "Zr–Sb": 2.94}, "neighbours": {"Mg": "6 Sb at 2.94 Å [octahedron]", "Zr": "6 Sb at 2.94 Å [octahedron]", "Sb": "3 Mg at 2.94 Å and 3 Zr at 2.94 Å"}, "shortest_distances_of_other_pairs_Å": {"Mg–Zr": 3.46}, "lowest_mixture_of_other_formulas": [{"formula": "Mg3Sb2", "space_group": "Ia-3", "share_of_atoms": 0.417, "formation_energy_eV_per_atom": -0.492, "structure_is_from": "the Materials Project"}, {"formula": "ZrSb", "space_group": "P2_13", "share_of_atoms": 0.292, "formation_energy_eV_per_atom": -0.836, "structure_is_from": "the Materials Project"}, {"formula": "Zr5Sb9", "space_group": "P4/n", "share_of_atoms": 0.292, "formation_energy_eV_per_atom": -0.688, "structure_is_by_analogy": true}], "energy_above_that_mixture_meV_per_atom": 12}, "structure": {"cell": {"a": 4.112, "c": 6.915}, "sites": [["Mg", "1a", 0, 0, 0], ["Zr", "1b", 0, 0, 0.5], ["Sb", "2d", "1/3", "2/3", 0.2497]], "relaxed_in": "r²SCAN+rVV10", "before_relaxation": {"source": "a calculated one from the Alexandria database", "space_group": "P-3m1", "cell": {"a": 4.141, "c": 6.947}, "sites": [["Mg", "1a", 0, 0, 0], ["Zr", "1b", 0, 0, 0.5], ["Sb", "2d", "1/3", "2/3", 0.2494]]}}, "notes_on_the_results": {"notes": ["The formation energy is relative to hcp Mg, ω-Zr (lower in r²SCAN+rVV10 than its usual form) and rhombohedral Sb.", "The Mg₃Sb₂ in the mixture lies 7 meV per atom below its usual form, which is in space group P-3m1 (COD 1539534).", "No moments survive from a start with parallel spins."], "on_the_method": {"known_error": "On compounds with a large volume per atom in our tests, it missed measured formation enthalpies by 0.06 eV per atom and volumes by 1.7% on average. Its competing phases and elements may have used any of our builds. Put on one zero, their energies agreed within 0.13 meV per atom in nine of ten, but about one magnetic run in fifty ended in another state."}}, "run_times": {"relaxation_and_ground_state": ["The learned potential PET-MAD, first guess at the structure, which DFT may not use (4 atoms): 12 s on 4 vCPUs (AMD EPYC).", "r²SCAN+rVV10 single point, 3 runs (4 atoms): from 5 s (375 k-points, light settings) to 7 s (144 k-points, spin-polarised) on 4 vCPUs (AMD EPYC), summing to 18 s.", "r²SCAN+rVV10 relaxation (4 atoms, 450 k-points, 5 steps): 16 s on 4 vCPUs (AMD EPYC).", "r²SCAN+rVV10 relaxation (4 atoms, 2,560 k-points, 5 steps): 11 s on 16 vCPUs (AMD EPYC).", "r²SCAN+rVV10 single point with band energies (4 atoms, 450 k-points, bands at 258 k-points): 13 s on 4 vCPUs (AMD EPYC).", "r²SCAN+rVV10 single point with density of states (4 atoms, 1,728 k-points): 11 s on 16 vCPUs (AMD EPYC).", "r²SCAN+rVV10+SOC single point with density of states (4 atoms, 1,728 k-points): 19 s on 16 vCPUs (AMD EPYC).", "Together these used 15 vCPU-minutes."]}}